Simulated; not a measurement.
{"formula": "YMnF7", "space_group": "P2_1/c", "property": "Bader charges", "method": {"name": "r²SCAN+U (U = 1.7 eV on Mn), with Bader's analysis of the density", "program": "our DFT code", "known_error": "In our tests on over 100 crystals, our DFT code's and VASP's mean charges of an element differed by 0.01 e in the median, and by about 0.3 e at most, in perchlorates, where our DFT code's match a calculation with all the electrons."}, "notes": ["Sites are numbered by element in the order of the structure's list, and are given only where an element's atoms differ by 0.05 e or more.", "A Bader charge is not an oxidation state: in a salt it's usually smaller, and in an alloy it also counts how the atoms share the space.", "Our own script averages the atoms' charges, and gives any maximum of the density on a bond between two like atoms of a non-metal or metalloid to those atoms.", "The remaining notes are on the crystal's structure and ground state.", "In our tests on five chlorides and bromides, the gap in r²SCAN with a U was up to 1.5 eV too narrow. We have tested no fluoride, whose gap may be several eV too narrow.", "r²SCAN+U can choose the wrong magnetic order, or give one to a crystal that really has none."], "caution": "The crystal's structure or ground state is in some doubt; see the notes after the results.", "structure": {"cell": {"a": 8.622, "b": 5.317, "c": 11.582, "beta": 117.95}, "sites": [["Y", "4e", 0.1889, 0.238, 0.2637], ["Mn", "4e", 0.2744, 0.7417, 0.043], ["F", "4e", 0.0351, 0.6061, 0.7261], ["F", "4e", 0.0385, 0.7402, 0.953], ["F", "4e", 0.2603, 0.5551, 0.1693], ["F", "4e", 0.2729, 0.0224, 0.1302], ["F", "4e", 0.2808, 0.0458, 0.4608], ["F", "4e", 0.2924, 0.5695, 0.4207], ["F", "4e", 0.4887, 0.2291, 0.3633]], "relaxed_in": "r²SCAN+U (U = 1.7 eV on Mn)", "starting_structure": "a guess, made by putting other elements into another crystal's structure, and relaxing or resizing it with learned potentials"}, "values": {"mean_charges_e": {"Y": 2.45, "Mn": 2.32, "F": -0.68}, "charges_of_unlike_sites_e": {"F1": -0.79, "F2": -0.65, "F3": -0.67, "F4": -0.66, "F5": -0.67, "F6": -0.66, "F7": -0.67}, "mean_basin_volumes_Å3": {"Y": 11.8, "Mn": 6.1, "F": 13.8}}, "ground_state": {"method": "r²SCAN+U", "program": "our DFT code", "energy_above_hull_meV_per_atom": 0, "magnetic_order": "antiferromagnetic", "kind_of_order_is_decided_in_this_method": false}, "notes_on_the_results": {"notes": ["The basins leave out 2% of the cell, where the density is under 0.001 electrons per bohr³.", "The remaining notes are on the crystal's structure and ground state.", "The magnetic order is undecided, since the lowest states are too close to rank with confidence.", "The gap depends on the order: in r²SCAN+U and on the same k-points, another state, with a net moment of 1.5 μB per formula unit, has a gap that is 0.09 eV narrower."]}, "run_times": {"this_property": ["Our DFT code, r²SCAN+U single point with Bader charges (36 atoms, 96 k-points, spin-polarised): 99 s on 16 vCPUs (AMD EPYC)."]}}